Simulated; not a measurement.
{"formula": "SrMn2F6", "space_group": "P-31m", "property": "magnetic ground state among collinear orders", "method": {"name": "r²SCAN+U (U = 1.7 eV on Mn)", "program": "dft", "known_error": "On oxides and halides with a U in our tests, it told rightly whether a magnet has a net moment or is an antiferromagnet in 158 of 184, missed measured ordered moments by 0.3 μB on average, and gave an order to 10 of 11 that really have none. Its competing phases and elements may have used one too. Put on one zero, their energies agreed within 0.13 meV per atom in nine of ten, but about one magnetic run in fifty ended in another state."}, "notes": ["The moments are spins alone, and a site's is that within a sphere whose radius is about 0.4 of its atom's shortest bond.", "In our tests on five chlorides and bromides, the gap in r²SCAN with a U was up to 1.5 eV too narrow. We have tested no fluoride, whose gap may be several eV too narrow."], "caution": "Some of these results are doubtful; see the notes after them.", "values": {"magnetic_order": "ferromagnetic", "kind_of_order_is_decided_in_this_method": false, "net_moment_μB_per_formula_unit": 10.0, "magnetisation_T": 0.85, "site_moments_μB": {"Mn": 4.27, "F": 0.06}, "list_of_orders": [{"order": "parallel spins", "energy_meV_per_magnetic_atom": 0}, {"order": "spins opposed in none of the Mn–Mn pairs at 3.21 Å, all at 5.15 Å and none at 6.41 Å", "energy_meV_per_magnetic_atom": 0.0}, {"order": "spins opposed in 1/3 of the Mn–Mn pairs at 3.21 Å, none at 5.15 Å and all at 6.41 Å", "energy_meV_per_magnetic_atom": 1.7}, {"order": "spins opposed in 1/3 of the Mn–Mn pairs at 3.21 Å, none at 5.15 Å and 2/3 at 6.41 Å", "energy_meV_per_magnetic_atom": 1.7}, {"order": "spins opposed in all of the Mn–Mn pairs at 3.21 Å, all at 5.15 Å and all at 6.41 Å", "energy_meV_per_magnetic_atom": 4.6}]}, "structure": {"cell": {"a": 5.555, "c": 5.147}, "sites": [["Sr", "1a", 0, 0, 0], ["Mn", "2d", "1/3", "2/3", 0.5], ["F", "6k", 0.3552, 0, 0.2803]], "relaxed_in": "r²SCAN+U (U = 1.7 eV on Mn)", "starting_structure": "a calculated one from the Alexandria database"}, "ground_state": {"method": "r²SCAN+U", "program": "dft", "energy_above_hull_meV_per_atom": 37}, "notes_on_the_results": {"notes": ["By their coarse meshes of k-points, the list's energies can be several meV off.", "The magnetic order is undecided, since the lowest states are too close to rank with confidence. One of them has opposed spins and no net moment, and the values are for another.", "This is the lowest state found from nine collinear starts. The list's distances and energies, per Mn, are from rougher runs with fewer k-points, on the structure relaxed from parallel spins. With the full k-points, and relaxed only where that promised a gain, the best other state lies within 0.1 meV per Mn of it. The gap depends on the order: in r²SCAN+U and on the same k-points, another state, with opposed spins and no net moment, has a gap that is 0.29 eV wider. In the rougher runs, an opposed order at +1.7 meV per Mn has a gap in r²SCAN+U that is 0.37 eV wider than parallel spins'. The list leaves out further states, from +1.7 up."]}}